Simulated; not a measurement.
{"formula": "CuAuZn3", "space_group": "Cmcm", "property": "Bader charges", "method": {"name": "r²SCAN, with Bader's analysis of the density", "program": "our DFT code", "known_error": "In our tests on over 100 crystals, our DFT code's and VASP's mean charges of an element differed by 0.01 e in the median, and by about 0.3 e at most, in perchlorates, where our DFT code's match a calculation with all the electrons."}, "notes": ["Sites are numbered by element in the order of the structure's list, and are given only where an element's atoms differ by 0.05 e or more.", "A Bader charge is not an oxidation state: in a salt it's usually smaller, and in an alloy it also counts how the atoms share the space.", "Our own script averages the atoms' charges, and gives any maximum of the density on a bond between two like atoms of a non-metal or metalloid to those atoms.", "Electrons between the atoms, as in an electride, count as an atom's unless the density has a maximum there.", "The values leave out spin–orbit coupling."], "structure": {"cell": {"a": 3.877, "b": 18.671, "c": 3.894}, "sites": [["Cu", "4c", 0, 0.1478, 0.25], ["Au", "4c", 0, 0.3485, 0.25], ["Zn", "4c", 0, 0.5508, 0.25], ["Zn", "4c", 0, 0.75, 0.25], ["Zn", "4c", 0, 0.9509, 0.25]], "relaxed_in": "r²SCAN", "starting_structure": "a calculated one from the Alexandria database"}, "values": {"mean_charges_e": {"Cu": 0.09, "Au": -0.83, "Zn": 0.25}, "charges_of_unlike_sites_e": {"Zn1": 0.18, "Zn2": 0.4, "Zn3": 0.16}, "mean_basin_volumes_Å3": {"Cu": 12.4, "Au": 19.9, "Zn": 12.7}}, "ground_state": {"method": "r²SCAN", "program": "our DFT code", "energy_above_hull_meV_per_atom": 39, "magnetic_order": "none"}, "run_times": {"this_property": ["Our DFT code, r²SCAN single point with Bader charges (10 atoms, 640 k-points): 46 s on 4 vCPUs (AMD EPYC)."]}}